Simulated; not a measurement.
{"formula": "(NO)(BrF4)", "space_group": "I4cm", "property": "effective masses", "method": {"name": "r²SCAN+rVV10 without spin–orbit coupling or phonons, as the bare bands' conductivity masses, averaged over each edge's carriers at 300 K", "program": "The DFT code and BoltzTraP2 26.3.1"}, "notes": ["A carrier's mass is the harmonic mean over directions.", "The distance to the next band is the least at one k-point, among the states within 0.1 eV of the edge.", "Coordinates of k are in the reciprocal axes of the conventional cell."], "caution": "Some of these results are doubtful; see the notes after them.", "values": {"electron_mass_mₑ": 3.4, "electron_masses_by_direction_mₑ": {"in the ab plane": 2.8, "along c": 6.3}, "electron_density_of_states_mass_mₑ": 5.3, "effective_density_of_conduction_states_at_300_K_per_cm3": 3.1e+20, "conduction_bottom_at": "zone-boundary point k = (0.5, 0.5, 0)", "distance_to_the_next_conduction_band_eV": 0.0, "hole_mass_mₑ": 11, "hole_masses_by_direction_mₑ": {"in the ab plane": 9.1, "along c": 19}, "hole_density_of_states_mass_mₑ": 20, "effective_density_of_valence_states_at_300_K_per_cm3": 2.2e+21, "valence_top_at": "zone-boundary point k = (0.5, 0.5, 0)", "distance_to_the_next_valence_band_eV": 0.0}, "structure": {"cell": {"a": 6.113, "c": 10.697}, "sites": [["N", "4a", 0, 0, 0], ["Br", "4b", 0.5, 0, 0.1771], ["O", "4a", 0, 0, 0.3995], ["F", "8c", 0.1518, 0.6518, 0.3003], ["F", "8c", 0.1623, 0.6623, 0.0482]], "relaxed_in": "r²SCAN+rVV10", "starting_structure": "a calculated one, made by putting other elements into a structure from the Materials Project or the Crystallography Open Database and relaxing it with the learned potential PET-OMat"}, "ground_state": {"method": "r²SCAN+rVV10", "program": "dft", "energy_above_hull_meV_per_atom": 0, "magnetic_order": "none"}, "notes_on_the_results": {"notes": ["The gap of these bands, 1.94 eV, is well under HSE06's with spin–orbit coupling, 3.34, so their edges may be other states than the real ones, or have other shapes.", "The remaining notes are on the crystal's structure and ground state.", "In our tests on crystals of molecules, so narrow a gap in r²SCAN+rVV10 was typically 25 to 40% narrower than HSE06's, which may itself be too narrow."], "on_the_method": {"known_error": "We have no test on crystals of molecules or on bands as narrow as its electrons' and holes', whose masses depend strongly on the functional, and whose real carriers often hop as small polarons."}}, "run_times": {"this_property": ["r²SCAN+rVV10 single point with band energies (14 atoms, 75 k-points, bands at 30 k-points): 16 s on 4 vCPUs (Intel Xeon).", "r²SCAN+rVV10 single point with band energies, 4 runs (14 atoms, 75 k-points): from 18 s (bands at 178 k-points) to 34 s (bands at 320 k-points) on 16 vCPUs (Intel Xeon), summing to 1.9 min.", "BoltzTraP2, band interpolation and Boltzmann transport (14 atoms, 6 bands, 435 irreducible k-points): 3 s on 4 vCPUs (AMD EPYC).", "Together these used 32 vCPU-minutes."]}}